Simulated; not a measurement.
{"formula": "MgMoTeO6", "space_group": "P2_12_12", "property": "orbital make-up of the electronic states", "method": {"name": "r²SCAN+rVV10, with Löwdin's projections of the states", "program": "our DFT code", "known_error": "In our tests on 61 crystals, our DFT code and VASP agreed within 0.05 eV on a centre and 1 point on a share nine times in ten, but another choice of orbitals often changes a share by 10 to 60% of itself, and typically moves a centre by 0.1 eV, or by 0.3 for an early metal's d and 0.7 for a metal's p."}, "notes": ["Our DFT code projects the states on free atoms' orbitals, made orthogonal by Löwdin's method, and our own script averages over energy, so counts and shares are approximate.", "A shell's centre is the mean energy of the middle 80% of its filled states, over all its element's atoms, and its marks are the means around their 10% and 90% points. Its count includes its share of the bonds, so a formally empty shell has one too.", "What a shell has below the lowest energy that is counted, as in the 2s bands of N, O and F, is left out, so its count can be short.", "Energies are from the valence-band top, and states are counted down to −12 eV, or −17 for Te 5s. A shell may have gaps between its marks, so its centre is a mean and needn't be a level. Weight in a distant band can pull a mark far out, and the centre too.", "The shares of the highest filled and the lowest empty state are means over any states that are degenerate with them. Those within 0.3 eV can differ, since a flatter band nearby can outweigh that state.", "The rest of the states lies in shells that aren't named, such as most elements' outer s, or in no orbital, as between the atoms. Most metals' empty p shells aren't projected on, so their neighbours' counts and shares take in part of that weight.", "These states are calculated without spin–orbit coupling, which would split Te 5p.", "The remaining notes are on the crystal's structure and ground state.", "In a wide-gap oxide of Ti, V, Nb, Ta, Mo or W, the gap in r²SCAN+rVV10 is typically 0 to 15% below the measured edge of absorption, by our tests."], "structure": {"cell": {"a": 5.019, "b": 5.255, "c": 8.816}, "sites": [["Mg", "2a", 0, 0, 0.0317], ["Mo", "2b", 0, 0.5, 0.6889], ["Te", "2b", 0, 0.5, 0.2465], ["O", "4c", 0.1492, 0.2831, 0.5721], ["O", "4c", 0.2233, 0.671, 0.1065], ["O", "4c", 0.2346, 0.1733, 0.2067]], "relaxed_in": "r²SCAN+rVV10", "starting_structure": "a measured one from the Crystallography Open Database"}, "values": {"filled_shells": {"Mo 4d": {"electrons_per_atom": 3.4, "centre_eV": -4.11, "lower_mark_eV": -5.6, "upper_mark_eV": -2.3}, "Te 5s": {"electrons_per_atom": 1.4, "centre_eV": -7.55, "lower_mark_eV": -9.7, "upper_mark_eV": -0.2}, "Te 5p": {"electrons_per_atom": 1.8, "centre_eV": -4.15, "lower_mark_eV": -6.1, "upper_mark_eV": -0.7}, "O 2p": {"electrons_per_atom": 4.9, "centre_eV": -2.57, "lower_mark_eV": -5.2, "upper_mark_eV": -0.8}}, "shares_within_0.3_eV_of_the_valence_band_top_percent": {"O 2p": 72, "Te 5s": 13, "Te 5p": 10, "Mo 4d": 2, "the rest": 3}, "shares_within_0.3_eV_of_the_conduction_band_bottom_percent": {"Mo 4d": 50, "O 2p": 29, "Te 5p": 13, "the rest": 7}, "shares_of_the_highest_filled_state_percent": {"O 2p": 71, "Te 5s": 14, "Te 5p": 12, "Mo 4d": 1, "the rest": 3}, "shares_of_the_lowest_empty_state_percent": {"Mo 4d": 47, "O 2p": 27, "Te 5p": 18, "the rest": 8}}, "ground_state": {"method": "r²SCAN+rVV10", "program": "our DFT code", "energy_above_hull_meV_per_atom": 11, "magnetic_order": "none"}, "run_times": {"this_property": ["Our DFT code, r²SCAN+rVV10 single point with density of states (18 atoms, 75 k-points, 847-point k-mesh for the density of states): 24 s on 16 vCPUs (AMD EPYC)."]}}